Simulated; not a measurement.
{"formula": "Sc2V3Ge4", "space_group": "P2_1/c", "property": "orbital make-up of the electronic states", "method": {"name": "r²SCAN, with Löwdin's projections of the states", "program": "our DFT code", "known_error": "In our tests on 61 crystals, our DFT code and VASP agreed within 0.05 eV on a centre and 1 point on a share nine times in ten, but another choice of orbitals often changes a share by 10 to 60% of itself, and typically moves a centre by 0.1 eV, or by 0.3 for an early metal's d and 0.7 for a metal's p."}, "notes": ["Our DFT code projects the states on free atoms' orbitals, made orthogonal by Löwdin's method, and our own script averages over energy, so counts and shares are approximate.", "A shell's centre is the mean energy of the middle 80% of its filled states, over all its element's atoms, and its marks are the means around their 10% and 90% points. Its count includes its share of the bonds, so a formally empty shell has one too.", "Energies are from the Fermi level, and states are counted down to −17 eV. A shell may have gaps between its marks, so its centre is a mean and needn't be a level. Weight in a distant band can pull a mark far out, and the centre too.", "Densities of states are of both spins, and are converged to about 5%, except beside narrow peaks and in dips. Those at the Fermi level are averaged over about 0.1 eV, so beside a steep edge they take in its tail.", "The rest of the states lies in shells that aren't named, such as most elements' outer s, or in no orbital, as between the atoms. Most metals' empty p shells aren't projected on, so their neighbours' counts and shares take in part of that weight.", "The d shell of Sc is wide enough to take in part of the neighbours' states, so its weight in the filled states and at the Fermi level can be too high."], "caution": "The crystal's structure or ground state is in some doubt; see the notes after the results.", "values": {"filled_shells": {"Sc 3d": {"electrons_per_atom": 2.0, "centre_eV": -2.11, "lower_mark_eV": -6.7, "upper_mark_eV": -0.4}, "V 3d": {"electrons_per_atom": 4.0, "centre_eV": -1.69, "lower_mark_eV": -4.4, "upper_mark_eV": -0.4}, "Ge 4s": {"electrons_per_atom": 1.4, "centre_eV": -9.25, "lower_mark_eV": -11.0, "upper_mark_eV": -6.1}, "Ge 4p": {"electrons_per_atom": 3.1, "centre_eV": -3.26, "lower_mark_eV": -6.2, "upper_mark_eV": -1.5}}, "states_at_the_fermi_level_per_eV_per_atom": 0.36, "mean_states_per_eV_per_atom_in_ranges_from_the_fermi_level": {"−1.5 to 0 eV": 0.7, "−0.3 to 0 eV": 0.44, "0 to 0.3 eV": 0.34, "0 to 1.5 eV": 0.7}, "shares_at_the_fermi_level_percent": {"V 3d": 62, "Sc 3d": 23, "Ge 4p": 11, "the rest": 4}, "states_at_the_fermi_level_per_eV_per_atom_of_its_element": {"Sc 3d": 0.37, "V 3d": 0.67, "Ge 4s": 0.004, "Ge 4p": 0.087}}, "structure": {"cell": {"a": 6.785, "b": 6.791, "c": 6.643, "beta": 109.79}, "sites": [["Sc", "4e", 0.3129, 0.172, 0.4441], ["V", "2a", 0, 0, 0], ["V", "4e", 0.2455, 0.6718, 0.2536], ["Ge", "4e", 0.0063, 0.1341, 0.6353], ["Ge", "4e", 0.4162, 0.54, 0.6468]], "relaxed_in": "r²SCAN", "starting_structure": "a calculated one from the Alexandria database"}, "ground_state": {"method": "r²SCAN", "program": "our DFT code", "energy_above_hull_meV_per_atom": 0, "magnetic_order": "antiferromagnetic"}, "notes_on_the_results": {"notes": ["Within 1.5 eV of the Fermi level the density of states, per eV and atom and averaged over about 0.1 eV, is highest (1.05) at +1.30 eV. Within 1.5 eV of the Fermi level it is lowest (0.29) at +0.30 eV.", "The remaining notes are on the crystal's structure and ground state.", "Only some starts reach its moments, and DFT often gives such a metal moments that the real one lacks, so this one's may not be real."]}, "run_times": {"this_property": ["Our DFT code, r²SCAN single point with density of states (36 atoms, 108 k-points, 600-point k-mesh for the density of states, spin-polarised): 8.5 min on 16 vCPUs (Intel Xeon)."]}}